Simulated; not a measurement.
{"formula": "LiZnPO4", "space_group": "Pna2_1", "property": "orbital make-up of the electronic states", "method": {"name": "r²SCAN, with Löwdin's projections of the states", "program": "our DFT code", "known_error": "In our tests on 61 crystals, our DFT code and VASP agreed within 0.05 eV on a centre and 1 point on a share nine times in ten, but another choice of orbitals often changes a share by 10 to 60% of itself, and typically moves a centre by 0.1 eV, or by 0.3 for an early metal's d and 0.7 for a metal's p."}, "notes": ["Our DFT code projects the states on free atoms' orbitals, made orthogonal by Löwdin's method, and our own script averages over energy, so counts and shares are approximate.", "A shell's centre is the mean energy of the middle 80% of its filled states, over all its element's atoms, and its marks are the means around their 10% and 90% points. Its count includes its share of the bonds, so a formally empty shell has one too.", "What a shell has below the lowest energy that is counted, as in the 2s bands of N, O and F, is left out, so its count can be short.", "In our tests against measurement (in arXiv:1505.05245 and arXiv:2007.11150), r²SCAN put the d states of Zn and Cd 1.6 to 3.2 eV too high.", "Energies are from the valence-band top, and states are counted down to −12 eV, or −17 for Zn 3d. A shell may have gaps between its marks, so its centre is a mean and needn't be a level. Weight in a distant band can pull a mark far out, and the centre too.", "The shares of the highest filled and the lowest empty state are means over any states that are degenerate with them. Those within 0.3 eV can differ, since a flatter band nearby can outweigh that state.", "The remaining notes are on the crystal's structure and ground state.", "The gap in r²SCAN is typically 20 to 30% too narrow, by our tests."], "caution": "Some of these results are doubtful; see the notes after them.", "structure": {"cell": {"a": 10.007, "b": 4.96, "c": 6.652}, "sites": [["Li", "4a", 0.1546, 0.1848, 0], ["Zn", "4a", 0.1551, 0.1851, 0.5004], ["P", "4a", 0.0935, 0.6833, 0.7502], ["O", "4a", 0.0559, 0.2433, 0.2519], ["O", "4a", 0.1143, 0.3749, 0.7492], ["O", "4a", 0.1594, 0.7988, 0.5588], ["O", "4a", 0.1603, 0.8003, 0.94]], "relaxed_in": "r²SCAN", "starting_structure": "a calculated one from the Materials Project"}, "values": {"filled_shells": {"Zn 3d": {"electrons_per_atom": 9.9, "centre_eV": -3.84, "lower_mark_eV": -5.4, "upper_mark_eV": -1.7}, "P 3p": {"electrons_per_atom": 1.1, "centre_eV": -5.02, "lower_mark_eV": -6.0, "upper_mark_eV": -2.5}, "O 2p": {"electrons_per_atom": 5.2, "centre_eV": -2.78, "lower_mark_eV": -6.2, "upper_mark_eV": -0.4}}, "shares_within_0.3_eV_of_the_valence_band_top_percent": {"O 2p": 90, "Zn 3d": 9, "the rest": 1}, "shares_within_0.3_eV_of_the_conduction_band_bottom_percent": {"O 2p": 6, "the rest": 93}, "shares_of_the_highest_filled_state_percent": {"O 2p": 89, "Zn 3d": 10, "the rest": 1}, "shares_of_the_lowest_empty_state_percent": {"O 2p": 5, "the rest": 95}}, "ground_state": {"method": "r²SCAN", "program": "our DFT code", "energy_above_hull_meV_per_atom": 0, "magnetic_order": "none"}, "notes_on_the_results": {"notes": ["The rest of the states lies in shells that aren't named, such as most elements' outer s, or in no orbital, as between the atoms. At the conduction-band bottom it is so large that the named shells are a poor description. Most metals' empty p shells aren't projected on, so their neighbours' counts and shares take in part of that weight."]}, "run_times": {"this_property": ["Our DFT code, r²SCAN single point with density of states (28 atoms, 60 k-points, 594-point k-mesh for the density of states): 70 s on 16 vCPUs (AMD EPYC)."]}}